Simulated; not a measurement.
{"formula": "Sr2LaZn2As4", "space_group": "C2/m", "property": "electric field gradients and quadrupole couplings", "method": {"name": "r²SCAN+rVV10", "program": "dft", "known_error": "In our tests on 74 crystals, 83 quadrupole couplings of various elements lay typically 10% from the measured ones, and within 25% four times in five, though small ones can be far off."}, "notes": ["The gradients are for atoms at rest. Vzz is the tensor's principal value of largest size. A coupling is the size of eQVzz/h, for the isotope's tabulated quadrupole moment Q (Stone, IAEA, INDC(NDS)-0833, 2021). A site's number counts its element's sites in the structure's order."], "caution": "Some of these results are doubtful; see the notes after them.", "structure": {"cell": {"a": 15.744, "b": 4.245, "c": 7.129, "beta": 111.59}, "sites": [["Sr", "4i", 0.1389, 0, 0.5769], ["La", "2a", 0, 0, 0], ["Zn", "4i", 0.3287, 0, 0.0219], ["As", "4i", 0.208, 0, 0.1921], ["As", "4i", 0.4889, 0, 0.2918]], "relaxed_in": "r²SCAN+rVV10", "starting_structure": "a calculated one, made by putting other elements into a structure from the Materials Project or the Crystallography Open Database and relaxing it with the learned potential PET-OMat"}, "values": {"sites": {"Sr": {"Vzz_1e21_V_per_m2": 1.5, "asymmetry": 0.7, "isotope": "87Sr", "quadrupole_coupling_size_MHz": 11.0, "highest_NQR_line_MHz": 1.76}, "La": {"Vzz_1e21_V_per_m2": -1.67, "asymmetry": 0.06, "isotope": "139La", "quadrupole_coupling_size_MHz": 8.31, "highest_NQR_line_MHz": 1.78}, "Zn": {"Vzz_1e21_V_per_m2": -1.11, "asymmetry": 0.95, "isotope": "67Zn", "quadrupole_coupling_size_MHz": 3.26, "highest_NQR_line_MHz": 0.87}, "As1": {"Vzz_1e21_V_per_m2": -7.79, "asymmetry": 0.29, "Vzz_axis": "at 73° to its shortest bond (to Zn)", "isotope": "75As", "quadrupole_coupling_size_MHz": 58.6, "highest_NQR_line_MHz": 29.7}, "As2": {"Vzz_1e21_V_per_m2": 18.9, "asymmetry": 0.75, "Vzz_axis": "at 49° to its shortest bond (to Zn)", "isotope": "75As", "quadrupole_coupling_size_MHz": 142, "highest_NQR_line_MHz": 77.6}}}, "ground_state": {"method": "r²SCAN+rVV10", "program": "dft", "energy_above_hull_meV_per_atom": 44, "magnetic_order": "none"}, "notes_on_the_results": {"notes": ["By Löwdin's projections, As1's p orbital along the axis of Vzz holds 1.44 electrons, and the two across it 1.43 each on average; As2's p orbital along the axis of Vzz holds 1.11 electrons, and the two across it 1.40 each on average. These counts move charge from anions to cations, so they compare only between sites with like neighbours, and to about 0.03 electron. In our tests such counts followed large changes of a gradient, but not always those of about 10%.", "At Sr, La and Zn, a coarser mesh of k-points may change the gradient by up to a quarter, or by 0.04 × 10²¹ V/m² where it is small.", "Where the asymmetry is near 1, Vzz's sign and axis say little."]}, "run_times": {"this_property": ["r²SCAN+rVV10 single point with electric field gradients, 2 runs (9 atoms): 23 s (972 k-points) and 32 s (1,920 k-points) on 16 vCPUs (AMD EPYC).", "r²SCAN+rVV10 single point (9 atoms, 432 k-points): 21 s on 16 vCPUs (AMD EPYC).", "Together these used 20 vCPU-minutes."]}}